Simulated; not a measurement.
{"formula": "BaMgH4", "space_group": "Cmcm", "property": "large polarons", "method": {"name": "r²SCAN, by Fröhlich's model and Feynman's solution of it, from the band masses, the Born charges and the vibrations at Γ", "program": "dft", "known_error": "In our tests on six simple semiconductors and halides, the electrons' coupling lay within 20% of the value that follows from measurements in five (listed by Devreese, arXiv:cond-mat/0004497) and was half of it in CuCl (whose measured phonon we took from memory), and holes, edges of d or f bands and compounds of Pb, Bi or Po weren't tested."}, "notes": ["The remaining notes are on the crystal's structure and ground state.", "The gap in r²SCAN is typically 20 to 30% too narrow, by our tests."], "caution": "Some of these results are doubtful; see the notes after them.", "values": {"electron_frohlich_coupling": null, "electron_polaron_binding_meV": null, "electron_polaron_mass_m_e": null, "hole_frohlich_coupling": null, "hole_polaron_binding_meV": null, "hole_polaron_mass_m_e": null, "mean_longitudinal_polar_phonon_meV": null}, "structure": {"cell": {"a": 4.17, "b": 13.681, "c": 5.68}, "sites": [["Ba", "4c", 0, 0.3629, 0.25], ["Mg", "4c", 0, 0.0961, 0.25], ["H", "4a", 0, 0, 0], ["H", "4c", 0, 0.5836, 0.25], ["H", "8f", 0, 0.1891, 0.0083]], "relaxed_in": "r²SCAN", "starting_structure": "a calculated one from the Materials Project"}, "ground_state": {"method": "r²SCAN", "program": "dft", "energy_above_hull_meV_per_atom": 5, "magnetic_order": "none"}, "notes_on_the_results": {"notes": ["A vibration at Γ is too near zero to tell whether the crystal would distort. It lies at 11i cm⁻¹, and its kinetic energy is 57% H and 34% Mg. The model can't be solved with that vibration. ε∞, which doesn't depend on the vibrations, is 4.14."]}, "run_times": {"this_property": ["r²SCAN DFPT Γ-point phonons, permittivity and Born charges with their ground state (12 atoms, 72 k-points, further k-points of its own for the field's response): 18 s on 16 vCPUs (AMD EPYC).", "r²SCAN single point with band energies, 3 runs (12 atoms, 72 k-points): from 8 s (bands at 5 k-points) to 15 s (bands at 98 k-points) on 4 vCPUs (AMD EPYC), summing to 33 s.", "Together these used 7.0 vCPU-minutes."]}}